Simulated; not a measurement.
{"formula": "Zn2SiO4", "space_group": "I-42d", "property": "doping limits", "method": {"name": "r²SCAN supercells of the charged native defects, at one k-point, corrected for their size, and set against HSE06's band edges", "program": "VASP 6.6.1, with our DFT code for the band edges and the permittivity, and pydefect 0.10.1 for the correction", "known_error": "Where two crystals' limits differed by 0.75 eV or more, the one with the lower value had reached the higher measured carrier density in 26 of 26 p-type pairs, mostly against three oxides, and 36 of 47 n-type ones, and in wide gaps the limits can be too hopeful by 0.7 eV or more."}, "notes": ["The limits are from vacancies of Zn, Si and O; the vacancy of a whole SiO₄ ion; interstitial Zn, Si and O; the antisites O on Zn, O on Si, Zn on O, Si on O, Si on Zn and Zn on Si. Net charges are in brackets, with any spin. With its electrons paired, each is taken at its usual charges, or, if it has none, at growing charges of both signs, up to one that is too great for it, and beyond 4 only as far as its ions' full charges lead. Unpaired electrons are tried where one of those states has a level for them. A listed state needn't be the defect's stable one anywhere in the gap, and at a high charge may include carriers that the host traps beside it. No molecular ion was calculated as an interstitial. The supercell has 56 atoms, and its images lie 9.5 Å apart. There, at one mean-value k-point, away from Γ, VASP relaxed 71 defect structures with PBEsol, and then, with r²SCAN, each defect's best at each charge that it held. A relaxation stops, often at its first step in the second functional, once it is predicted to gain under 4 meV more in the first or 8 meV in the second, and that gain is counted. One that runs out of steps may have up to 50 meV left. The size correction (after Kumagai and Oba) uses a static permittivity of 8.8 to 9.0 by axis.", "A limit is the Fermi level at which the first of these native defects costs nothing, and says nothing of whether a dopant dissolves or is shallow.", "The remaining notes are on the crystal's structure and ground state.", "The measured crystal that matches it was made under high pressure, and may be only metastable at normal pressure.", "A real form can lie above another if it is made at high pressure or temperature. DFT can also misrank two forms, as r²SCAN puts rutile above anatase, and hcp Co above bcc.", "The gap in r²SCAN is typically 20 to 30% too narrow, by our tests."], "caution": "Some of these results are doubtful; see the notes after them.", "structure": {"cell": {"a": 7.013, "c": 6.441}, "sites": [["Zn", "8d", 0.3438, 0.25, 0.125], ["Si", "4a", 0, 0, 0], ["O", "16e", 0.0151, 0.693, 0.3921]], "relaxed_in": "r²SCAN", "starting_structure": "a measured one from the Crystallography Open Database"}, "values": {"host_band_gap_eV": 4.74, "p_type_limit_above_valence_band_eV": 1.05, "n_type_limit_below_conduction_band_eV": -0.51, "growth_for_these_limits": "the best for each doping"}, "ground_state": {"method": "r²SCAN", "program": "our DFT code", "energy_above_hull_meV_per_atom": 16, "magnetic_order": "none"}, "notes_on_the_results": {"notes": ["Aligned by the mean electrostatic potential, HSE06's valence-band top lies 0.94 eV below r²SCAN's, and its conduction-band bottom 0.39 eV above r²SCAN's, whose gap is 3.41 eV with the supercell's settings. The chemical potentials are bounded by the crystal's competing phases, calculated in our DFT code with r²SCAN at 0 K, and by O₂ at 1000 K and 1 bar, with free energies from CODATA and the NIST-JANAF tables. Any lower form of its own formula is ignored.", "p-type limit: 1.05 eV, counted from the valence-band top into the gap. With the Fermi level there, Si on Zn (2+) costs nothing. This is in the growth that favours p-type doping most, with chemical potentials, counted from the elements at 0 K, of −2.17 eV for Zn, −6.99 eV for Si and −1.10 eV for O, in equilibrium with O₂ gas at 1000 K and 1 bar and solid ZnO from the Materials Project.", "In that growth, with the Fermi level at the valence-band top, the formation energies, in the order in which the donors would pin it, are −2.10 eV for Si on Zn (2+), −1.40 eV for the O vacancy (2+), −2.50 eV for the SiO₄ vacancy (4+), −1.06 eV for interstitial Zn (2+), −1.43 eV for Zn on O (4+), 0.35 eV for Zn on O (3+, spin 1/2), 0.48 eV for the SiO₄ vacancy (3+, spin 1/2), 1.70 eV for Zn on O (2+), 3.65 eV for Si on O (4+), 5.33 eV for Si on O (3+, spin 1/2), 2.59 eV for interstitial Zn (+, spin 1/2), 6.96 eV for O on Zn (2+), 7.84 eV for Si on O (2+), 6.43 eV for O on Zn (+, spin 1/2), 6.89 eV for O on Si (+, spin 1/2) and 11.40 eV for Si on O (+, spin 1/2). Where a defect costs more at a greater charge, by these energies it never takes that charge with the Fermi level in the gap. For interstitial Si (4+) and Si on O (6+) there is only a rough estimate from PBEsol, by which each would pin the Fermi level later. Si on Zn (2+) has 4 O at 1.67 Å, where Zn had 4 O at 1.96 Å.", "n-type limit: −0.51 eV, counted from the conduction-band bottom into the gap, and so inside the band. Only with the Fermi level there would the Zn vacancy (2−) cost nothing. In a gap this wide, the error in that edge leaves it open whether n-type doping is hindered. This is in the growth that favours n-type doping most, with chemical potentials, counted from the elements at 0 K, of 0.00 eV for Zn, −2.40 eV for Si and −3.33 eV for O, in equilibrium with elemental Zn and solid SiO₂ from the Materials Project.", "In that growth, with the Fermi level at the conduction-band bottom, the formation energies, in the order in which the acceptors would pin it, are 1.02 eV for the Zn vacancy (2−), 1.71 eV for Zn on Si (2−), 5.03 eV for O on Zn (4−), 2.59 eV for interstitial O (2−), 5.63 eV for the Si vacancy (4−), 5.69 eV for O on Zn (3−, spin 1/2), 6.28 eV for the Si vacancy (3−, spin 1/2), 9.72 eV for O on Si (4−), 5.78 eV for Zn on O (2−), 6.35 eV for O on Zn (2−), 10.24 eV for O on Si (3−, spin 1/2), 6.89 eV for Si on O (2−), 3.72 eV for Zn on Si (−, spin 1/2), 4.22 eV for interstitial O (−, spin 1/2), 4.77 eV for the Zn vacancy (−, spin 1/2), 5.26 eV for Zn on O (−, spin 1/2), 10.71 eV for O on Si (2−), 6.84 eV for Si on O (−, spin 1/2), 8.04 eV for O on Zn (−, spin 1/2) and 12.58 eV for O on Si (−, spin 1/2). Where a defect costs more at a greater charge, by these energies it never takes that charge with the Fermi level in the gap. For O on Si (6−) there is only a rough estimate from PBEsol, by which it would pin the Fermi level later. Around the Zn vacancy (2−), its 4 nearest O (at first 1.96 Å away) move about 0.1 Å outwards.", "HSE06 often falls short in a gap this wide. DD-RSH-CAM, a hybrid whose exact exchange follows the crystal's screening in r²SCAN, puts the band edges 6.8 eV apart, by our DFT code and without spin–orbit coupling. In oxides that is often 0.5 eV or more too wide. With its edges in place of HSE06's, the same defects would give a p-type limit of 2.62 eV and an n-type limit of 0.00 eV. In our tests on four oxides and nitrides, published n-type limits lay within about 0.2 eV of DD-RSH-CAM's, and three p-type ones between the two hybrids'.", "O on Zn (4+), O on Zn (3+) and O on Si (2+) are left out, since each doesn't hold that charge here, and takes electrons from the valence band or from distant atoms. Zn on O (4−), Zn on O (3−), Si on O (4−) and Si on O (3−) are left out, since each doesn't hold that charge here, and gives electrons to the conduction band or to distant atoms. Whether a defect holds a charge was tested only in PBEsol or r²SCAN, so a state that is left out might be held with the Fermi level between r²SCAN's band edge and HSE06's. The n-type limit lies beyond r²SCAN's own band edge, so such a state could pin the Fermi level sooner. A hole or an electron in a wide orbital that is made of a band's own states is taken to move with that band's edge from r²SCAN to HSE06. The formation energies above include that change, which is 1.87 eV for O on Zn (2+), 0.94 eV for O on Zn (+, spin 1/2) and 0.94 eV for the Zn vacancy (−, spin 1/2).", "The remaining notes are on the crystal's structure and ground state.", "The crystal lies 16 meV per atom above another structure of this formula, a measured one (COD 9007627) in space group R-3."]}, "run_times": {"this_property": ["Our DFT code, r²SCAN single point (14 atoms, 4×4×4 k-mesh): 8 s on 4 vCPUs (AMD EPYC).", "Our DFT code, HSE06 single point with band energies (14 atoms, 32 k-points, bands at 1 k-point): 18 s on 16 vCPUs (AMD EPYC).", "Our DFT code, r²SCAN single point with band energies (14 atoms, 5×5×5 k-mesh, bands at 4 k-points): 11 s on 4 vCPUs (AMD EPYC).", "Our DFT code, r²SCAN DFPT Γ-point phonons, permittivity and Born charges with their ground state (14 atoms, 4×4×4 k-mesh, further k-points of its own for the field's response): 22 s on 16 vCPUs (AMD EPYC).", "pydefect, finite-size charge corrections, 107 runs: 1 to 3 s each on 4 vCPUs, summing to 4.0 min.", "Our DFT code, r²SCAN DFPT permittivity and Born charges with their ground state (14 atoms, 4×4×4 k-mesh, further k-points of its own for the field's response): 10 s on 16 vCPUs (AMD EPYC).", "Our DFT code, RPA@r²SCAN dielectric matrix at one q-point with its ground state (14 atoms, 4 k-points, 661 empty bands, 150 eV screening cutoff): 16 s on 16 vCPUs (AMD EPYC).", "Our DFT code, DD-RSH-CAM single point (14 atoms, 32 k-points): 24 s on 16 vCPUs (AMD EPYC).", "Our DFT code, DD-RSH-CAM's screened stand-in single point with band energies (14 atoms, 32 k-points, bands at 1 k-point): 30 s on 16 vCPUs (AMD EPYC).", "Its runs, timed or not, include those on the perfect crystal, and any on an element, but not those behind its hull of competing phases."]}}